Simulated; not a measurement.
{"formula": "Y3Al5O12", "space_group": "Ia-3d", "property": "a dopant's or impurity's charge states, levels and formation energy", "of": {"defect": "Be on Al's site", "site": ["Al", "24d", 0.375, 0, 0.25]}, "series": ["Guests on Al's site in Y3Al5O12 (Ia-3d)", "Be on Al's site in different crystals"], "results": {"r²SCAN": {"method": {"name": "r²SCAN supercell at one k-point, searched from several starting structures in PBEsol, corrected for its size, and set against HSE06's band edges, with the energies of the states that are stable or nearly so from a larger supercell of 160 atoms", "program": "VASP 6.6.1 for the supercells and the alignment of the band edges, and our DFT code for the host's permittivities, gap in HSE06 and competing phases, with our own scripts for the search, the relaxations and the size correction", "known_error": "As it's run here, 23 levels of single acceptors were 0.20 eV from measured ones on average, or 48% of their mean depth, and mostly too deep. It gave no value for 1 more, which may be the harder ones. The tests of the method as it's run here weren't blind: the calculation, and our rules for which values count, were refined after results on those cases had been seen, though nothing was fitted to them. With earlier builds and no larger supercell, a blind test missed our pass mark on 15 acceptors, whose depths were 0.20 eV from measured ones on average (75% of the mean depth), and mostly too large. Localised holes have come out as much as 0.8 eV too deep, which for Zn in Ga₂O₃ was 108% of the measured depth. Formation energies were checked only for 8 interstitial 3d metals in Si, and were 0.43 eV (16%) from measured ones on average, and mostly too low.", "formation_energies": "They are VASP's, all lowered by 0.03 eV, which is our DFT code's difference from it on single points at a charge of −1, each with its own elements. That is because VASP's PAW files here are lighter."}, "values": {"host_band_gap_in_HSE06_eV": 6.25, "stable_charges": null, "transition_levels": [{"charges": "+2/+1", "above_valence_band_eV": null, "below_conduction_band_eV": null}, {"charges": "+1/0", "above_valence_band_eV": null, "below_conduction_band_eV": null}, {"charges": "0/-1", "rests_on": "the carrier's orbital in the distorted cell without it, which avoids self-interaction", "above_valence_band_eV": 1.65, "below_conduction_band_eV": 4.6, "kind": "hole localised at the defect"}], "formation_energy_with_fermi_level_at_valence_band_top_eV": {"+2": 0.39, "+1": null, "0": 1.8, "-1": 3.45}, "formation_energy_with_fermi_level_in_mid_gap_eV": 0.32, "growth_for_these_energies": {"favours_the_defect": "most", "chemical_potentials_from_elements_at_0_K_eV": {"Be": -4.85, "Al": -6.85}, "in_equilibrium_with": ["O₂ gas at 1000 K and 1 bar", "solid BeO from the Materials Project", "solid YAlO₃ from the Materials Project"]}, "unpaired_electrons": {"+2": 1, "0": 1, "-1": 0}, "capture_of_a_carrier": {"charge_before": 0, "captures": "electron", "zero_phonon_line_eV": 4.6, "relaxation_energy_eV": 1.36, "mean_phonon_energy_meV": 67, "huang_rhys_factor": 20.4, "classical_barrier_to_nonradiative_capture_eV": 1.93, "emission_peak_if_radiative_eV": 3.24, "emission_width_at_300_K_eV": 0.76}}, "bader_charges": {"method": "Bader's partition of r²SCAN's density in our DFT code, on VASP's structures and spins, in units of e. They are usually much smaller than formal charges.", "by_the_cell's_charge": {"+2": {"guest": 1.75, "atom_that_it_replaces": 2.57, "nearest_neighbours": [{"element": "O", "count": 3, "mean_charge": -1.24, "in_the_perfect_crystal": -1.64}]}, "−1": {"guest": 1.76, "atom_that_it_replaces": 2.57, "nearest_neighbours": [{"element": "O", "count": 4, "mean_charge": -1.61, "in_the_perfect_crystal": -1.64}]}}}, "second_code": {"method": "Our DFT code repeated the stable states in r²SCAN as single points on VASP's structures and spins, with its own PAW files and its own energies of the elements. It then searched each for a lower electronic state, with the spin free and the atoms held. The structures, the band edges, any change in a larger supercell and any hydrogen-like estimate are taken from the first calculation, so those aren't checked. For a localised carrier only the closed shell at its structure was repeated, since its energy is taken from that.", "levels_above_valence_band": {"(0/−1)": {"VASP_eV": 1.65, "dft_eV": 1.64, "difference_as_percent_of_the_gap": -0.1}}, "formation_energy_from_the_elements_in_mid_gap": {"VASP_eV": 2.34, "dft_eV": 2.32, "difference_as_percent": -1.1}, "search_by_charge": {"+2": "It found no state more than 0.05 eV lower.", "−1": "It found no state more than 0.05 eV lower."}}}, "HSE06": {"method": {"name": "HSE06 supercell at one k-point, with the atoms relaxed from where r²SCAN left them after a search in PBEsol, and also from where the other hybrid did, and corrected for its size, with r²SCAN's changes of energy in a larger supercell of 160 atoms", "program": "Our DFT code, after the semilocal runs in VASP 6.6.1, with our own scripts for the search, the relaxations and the size correction", "known_error": "As it's run here, 22 levels of single acceptors were 0.12 eV from measured ones on average, or 29% of their mean depth. It gave no value for 2 more, which may be the harder ones. The tests of the method as it's run here weren't blind: the calculation, and our rules for which values count, were refined after results on those cases had been seen, though nothing was fitted to them. It usually binds a localised hole less deeply than the study in r²SCAN does."}, "values": {"host_band_gap_eV": 6.28, "stable_charges": [3, 2, -1], "further_charges_may_be_stable": true, "transition_levels": [{"charges": "+3/+2", "above_valence_band_eV": 0.6, "below_conduction_band_eV": 5.68}, {"charges": "+2/-1", "above_valence_band_eV": 1.1, "below_conduction_band_eV": 5.18}]}}, "DD-RSH-CAM": {"method": {"name": "DD-RSH-CAM supercell at one k-point, with the atoms relaxed from where r²SCAN left them after a search in PBEsol, and also from where the other hybrid did, and corrected for its size, with r²SCAN's changes of energy in a larger supercell of 160 atoms", "program": "Our DFT code, after the semilocal runs in VASP 6.6.1, with our own scripts for the search, the relaxations and the size correction", "known_error": "As it's run here, 20 levels of single acceptors were 0.53 eV from measured ones on average, or 122% of their mean depth, and mostly too deep. We count that as a miss. It gave no value for 4 more, which may be the harder ones. The tests of the method as it's run here weren't blind: the calculation, and our rules for which values count, were refined after results on those cases had been seen, though nothing was fitted to them. Localised holes have come out over 1 eV too deep, which for Li in MgO is over 150% of the measured depth."}, "values": {"host_band_gap_eV": 8.08, "stable_charges": [3, 2, 0, -1], "transition_levels": [{"charges": "+3/+2", "above_valence_band_eV": 1.72, "below_conduction_band_eV": 6.36}, {"charges": "+2/0", "above_valence_band_eV": 2.33, "below_conduction_band_eV": 5.75}, {"charges": "0/-1", "above_valence_band_eV": 2.57, "below_conduction_band_eV": 5.51}], "capture_of_a_carrier": {"charge_before": 0, "captures": "electron", "zero_phonon_line_eV": 5.51, "relaxation_energy_eV": 1.9, "mean_phonon_energy_meV": 66, "huang_rhys_factor": 28.8, "classical_barrier_to_nonradiative_capture_eV": 1.71, "emission_peak_if_radiative_eV": 3.61, "emission_width_at_300_K_eV": 0.9}, "further_charges_may_be_stable": true}}}, "agreement": "The functionals HSE06 and DD-RSH-CAM agree that this defect can turn positive (a donor level) or negative (an acceptor level), but not on its charges: in HSE06 it is stable at a charge of +3, +2 and −1; in DD-RSH-CAM at +3, +2, 0 and −1. A level counts here however deep it is, and needn't dope the crystal. Further charges may be stable in each. The defect has no settled list of charges in r²SCAN. Of the levels that can be compared, (+3/+2) differs most: HSE06 and DD-RSH-CAM put it 10% and 21% of the way up their gaps, and differ by 11% of the gap. Levels that aren't settled in r²SCAN are left out of this comparison, and may differ more. These results aren't independent: the hybrids start from r²SCAN's structures and spins, or from each other's, and try no other charge, and r²SCAN takes HSE06's band edges.", "formation_energy_from_the_elements_in_mid_gap": {"about": "The guest comes from its element at 0 K, and any atom that it replaces returns to its own, so no compound limits their chemical potentials. The Fermi level is in the middle of HSE06's gap, and each method has its own lowest charge there. The elements have r²SCAN's structures and magnetic orders in each method, but for weak moments and moves worth under 0.05 eV, and any change that r²SCAN found in a larger supercell is added in each. Unless it's noted otherwise, the r²SCAN and rev-vdW-DF2 values are VASP's, shifted by our DFT code's difference from it on single points in r²SCAN. The HSE06 value comes from the same code and supercells as its levels, with no dispersion forces. The rev-vdW-DF2 value comes from single points in VASP on r²SCAN's structures and spins, at each charge within 0.5 eV of the lowest in r²SCAN. HSE06's and rev-vdW-DF2's formation energies haven't been checked against measurements.", "r²SCAN": {"program": "VASP, shifted towards our DFT code", "charge": -1, "energy_eV": 2.32}, "HSE06": {"program": "our DFT code", "charge": -1, "energy_eV": 2.27, "by_charge_with_fermi_level_at_valence_band_top_eV": {"+3": 1.5, "+2": 2.1, "−1": 5.41}}, "rev-vdW-DF2": {"program": "VASP, shifted towards our DFT code", "charge": -1, "energy_eV": 1.96}, "agreement": {"on_the_sign": "they agree", "spread_eV": 0.36, "spread_as_percent_of_the_mean_size": 16}}, "explaining_quantities": {"about": "These are for the first supercell, and the charges that came out stable, except those whose energy is only an estimate. Each functional relaxes from the last one's structure, and stops once it's predicted to gain under 8 meV more (16 in r²SCAN, after its first step), so distances may be a few hundredths of an Å off its own minimum, or still the last one's. One k-point can split bonds that should be equal, by as much as 6% for a soft centre in a narrow gap, and so a splitting of that size doesn't show a real distortion. A guest's move off its site may be false too. Orbitals are Kohn–Sham ones at the supercell's one k-point, which misses the band edges, and count from that functional's own valence-band top with no correction for the cell's charge, so they aren't transition levels. The nearest atoms needn't all be bonded.", "host_band_edges_on_r²SCAN's_structure_with_the_mean_potentials_aligned": {"r²SCAN": {"valence_band_top_eV": 0.0, "conduction_band_bottom_eV": 5.12}, "HSE06": {"valence_band_top_eV": -0.83, "conduction_band_bottom_eV": 5.42}}, "host_static_permittivity_in_r²SCAN_principal_values": [11.2, 11.2, 11.2], "r²SCAN": {"moments_and_shares": "within VASP's atomic spheres", "nearest_atoms_of_the_replaced_atom_Å": {"O": [1.77, 1.77, 1.77, 1.77]}, "by_charge": {"+2": {"is_settled": false, "nearest_atoms_Å": {"O": [1.51, 1.52, 1.66, 1.96]}, "guest_off_its_site_Å": 0.57, "largest_move_of_a_host_atom_Å": 1.21, "the_cell's_moment_μB": 1, "moment_on_the_guest_μB": -0.01, "highest_filled_orbital": {"eV": -0.08, "percent_on_the_guest": 0}, "lowest_empty_orbital": {"eV": 0.72, "percent_on_the_guest": 0}}, "0": {"is_settled": false, "nearest_atoms_Å": {"O": [1.66, 1.66, 1.67, 1.74]}, "guest_off_its_site_Å": 0.13, "largest_move_of_a_host_atom_Å": 0.21, "percent_of_the_trapped_carrier_on_the_guest": 0}, "-1": {"is_settled": false, "nearest_atoms_Å": {"O": [1.71, 1.71, 1.71, 1.72]}, "guest_off_its_site_Å": 0.0, "largest_move_of_a_host_atom_Å": 0.1, "the_cell's_moment_μB": 0, "highest_filled_orbital": {"eV": 0.22, "percent_on_the_guest": 0}, "lowest_empty_orbital": {"eV": 5.38, "percent_on_the_guest": 0}}}}, "HSE06": {"moments_and_shares": "Hirshfeld's and Voronoi's, in our DFT code", "nearest_atoms_of_the_replaced_atom_Å": {"O": [1.77, 1.77, 1.77, 1.77]}, "by_charge": {"+3": {"nearest_atoms_Å": {"O": [1.48, 1.56, 1.58], "Al": [2.34]}, "guest_off_its_site_Å": 1.48, "largest_move_of_a_host_atom_Å": 1.68, "the_cell's_moment_μB": 0, "highest_filled_orbital": {"eV": 0.2, "percent_on_the_guest": 1}, "lowest_empty_orbital": {"eV": 5.73, "percent_on_the_guest": 4}}, "+2": {"nearest_atoms_Å": {"O": [1.5, 1.51, 1.67, 2.02]}, "guest_off_its_site_Å": 0.61, "largest_move_of_a_host_atom_Å": 1.27, "the_cell's_moment_μB": 1, "moment_on_the_guest_μB": 0.01, "highest_filled_orbital": {"eV": -0.07, "percent_on_the_guest": 0}, "lowest_empty_orbital": {"eV": 2.56, "percent_on_the_guest": 1}}, "-1": {"nearest_atoms_Å": {"O": [1.71, 1.71, 1.71, 1.72]}, "guest_off_its_site_Å": 0.0, "largest_move_of_a_host_atom_Å": 0.1, "the_cell's_moment_μB": 0, "highest_filled_orbital": {"eV": 0.22, "percent_on_the_guest": 1}, "lowest_empty_orbital": {"eV": 6.56, "percent_on_the_guest": 0}}}}, "DD-RSH-CAM": {"moments_and_shares": "Hirshfeld's and Voronoi's, in our DFT code", "nearest_atoms_of_the_replaced_atom_Å": {"O": [1.76, 1.76, 1.76, 1.76]}, "by_charge": {"+3": {"nearest_atoms_Å": {"O": [1.47, 1.55, 1.57], "Al": [2.35]}, "guest_off_its_site_Å": 1.49, "largest_move_of_a_host_atom_Å": 1.68, "the_cell's_moment_μB": 0, "highest_filled_orbital": {"eV": 0.23, "percent_on_the_guest": 1}, "lowest_empty_orbital": {"eV": 7.98, "percent_on_the_guest": 4}}, "+2": {"nearest_atoms_Å": {"O": [1.49, 1.49, 1.66, 2.24]}, "guest_off_its_site_Å": 0.68, "largest_move_of_a_host_atom_Å": 1.5, "the_cell's_moment_μB": 1, "moment_on_the_guest_μB": 0.01, "highest_filled_orbital": {"eV": -0.07, "percent_on_the_guest": 0}, "lowest_empty_orbital": {"eV": 5.2, "percent_on_the_guest": 1}}, "0": {"nearest_atoms_Å": {"O": [1.65, 1.65, 1.65, 1.8]}, "guest_off_its_site_Å": 0.23, "largest_move_of_a_host_atom_Å": 0.31, "the_cell's_moment_μB": 1, "moment_on_the_guest_μB": 0.01, "highest_filled_orbital": {"eV": 0.14, "percent_on_the_guest": 1}, "lowest_empty_orbital": {"eV": 5.0, "percent_on_the_guest": 2}}, "-1": {"nearest_atoms_Å": {"O": [1.71, 1.71, 1.71, 1.72]}, "guest_off_its_site_Å": 0.0, "largest_move_of_a_host_atom_Å": 0.1, "the_cell's_moment_μB": 0, "highest_filled_orbital": {"eV": 0.22, "percent_on_the_guest": 1}, "lowest_empty_orbital": {"eV": 8.37, "percent_on_the_guest": 0}}}}}, "structure": {"host": {"relaxed_in": "r²SCAN", "relaxed_by": "our DFT code", "cell": {"a": 12.01}, "sites": [["Y", "24c", 0.125, 0, 0.25], ["Al", "16a", 0, 0, 0], ["Al", "24d", 0.375, 0, 0.25], ["O", "96h", 0.0307, 0.0504, 0.649]], "starting_structure": "a measured one from the Crystallography Open Database"}, "defect_in_r²SCAN": {"supercell_vectors_Å": [[6.005, 6.005, -6.005], [6.005, 6.005, 6.005], [6.005, -6.005, -6.005]], "the_16_nearest_atoms_from_the_guest_by_charge_Å": {"+2, not settled": [["O", 1.1, 0.72, 0.74], ["O", -1.15, -0.98, 0.16], ["O", -0.29, 0.67, -1.5], ["O", 0.79, -0.12, -1.79], ["O", 0.85, -1.61, 2.14], ["Al", 1.48, 0.18, 2.5], ["Y", 2.98, 0.25, -0.47], ["Y", -3.06, 0.15, -0.49], ["O", -0.33, 0.57, 3.08], ["Al", -1.51, -2.77, -0.53], ["O", -0.96, 2.82, 1.2], ["Y", -1.56, -1.31, 2.52], ["Al", 1.46, -2.77, 0.96], ["Al", -1.54, 1.7, 2.45], ["O", 2.62, -2.11, -0.23], ["O", -2.76, 0.56, 1.86]], "0, not settled": [["O", 0.99, 0.53, 1.23], ["O", 1.01, -0.64, -1.16], ["O", -1.18, 1.05, -0.52], ["O", -1.03, -1.28, 0.58], ["Y", 2.83, -0.08, 0.04], ["Y", -3.09, -0.03, 0.03], ["O", 0.79, 1.73, -2.61], ["Al", 1.39, -0.07, -2.93], ["Al", -1.58, 2.88, 0.05], ["Al", 1.37, -0.07, 3.0], ["O", -1.0, 2.57, 1.84], ["O", 0.72, -1.87, 2.65], ["O", -1.01, -2.73, -1.75], ["Al", -1.59, -3.13, 0.02], ["O", 2.61, 2.33, -0.33], ["O", 0.18, 3.52, -0.33]], "-1, not settled": [["O", 1.08, 0.58, 1.19], ["O", -1.08, 1.19, -0.58], ["O", 1.08, -0.59, -1.19], ["O", -1.08, -1.19, 0.59], ["Y", 2.9, -0.01, 0.0], ["Y", -2.9, 0.0, 0.0], ["Al", -1.48, 2.96, 0.0], ["Al", 1.48, 0.0, 2.96], ["Al", 1.48, 0.0, -2.97], ["Al", -1.48, -2.97, 0.0], ["O", -0.9, 2.65, 1.8], ["O", 0.9, 1.8, -2.65], ["O", 0.9, -1.81, 2.65], ["O", -0.9, -2.66, -1.8], ["Y", -1.47, 1.48, -2.95], ["Y", 1.47, 2.95, 1.48]]}}}, "notes": {"on all the methods": ["Charges from +3 to −1 were calculated, in a supercell of 80 atoms whose images lie 10.4 Å apart. There, at one mean-value k-point, away from Γ, VASP relaxed 98 defect structures with PBEsol, and then, with r²SCAN, the best at each charge that the defect held. A relaxation stops, often at its first step in the second functional, once it is predicted to gain under 4 meV more in the first or 8 meV in the second (16 after its first step), and that gain is counted. One that runs out of steps may have up to 50 meV left. The size correction (after Kumagai and Oba) uses a static permittivity of 11.2. Of the structures in PBEsol, 44 began from random distortions on the reported site, at charges of +3, +2, +1, 0 and −1, and eleven of these came to no usable end. Where PBEsol left other forms near the best there, the lowest few were relaxed in r²SCAN too. Last, six in PBEsol began from the best structure of a nearby charge. That stage found no clearly lower state that is counted. Each of two sites of Al had its own search through the charges. The numbers here are for the site Al2, on which the defect costs least in r²SCAN, to within 0.05 eV, at a charge of 0.", "The levels on the other site are only for information, and are from r²SCAN's energies in the first supercell, counted from HSE06's valence-band top. On Al1 it costs 1.51 eV more in mid-gap, and has (+3/+1) at 0.59 eV; (+1/0) unsettled at 0.76 eV; (0/−1) at 1.70 eV.", "Only the nearest neighbours are listed, so longer bonds may be left out.", "An element's sites are numbered in the order in which the structure lists them.", "Every value leaves out spin–orbit coupling, which in r²SCAN hardly changes the host's gap.", "The host was relaxed with its symmetry kept. On a coarser k-mesh that both codes took, VASP's gap with the supercell's PAW files differs from our DFT code's in HSE06 by +0.012 eV (+0.2%).", "DD-RSH-CAM's share of exact exchange comes from the electronic permittivity in r²SCAN, and wasn't made self-consistent. Fitted to the screening in the random-phase approximation on r²SCAN's bands, its inverse range is 1.45 Å⁻¹.", "The search can still miss a lower structure. In 91 settled defects of a random sample, twelve further random starting structures at each charge that they held lowered the least energy at some Fermi level by over 0.1 eV in 11, in r²SCAN's first supercell. The median of those falls was 0.4 eV (17% of the gap), and the largest 1.9 eV. Counting unstable charges too, 27 of 424 states fell by over 0.1 eV. This record's values include no such further random structures.", "To scale any error here, 0.1 eV is 1.6% of this crystal's gap in HSE06. The tests and other runs of ours that the methods' notes cite mostly used earlier builds of the programs."], "on r²SCAN": ["Aligned by the mean electrostatic potential, HSE06's valence-band top lies 0.83 eV below r²SCAN's, and its conduction-band bottom 0.31 eV above r²SCAN's, whose gap is 5.12 eV with the supercell's settings. Unless it is said below, a deep level stays put while those edges move, so its depth changes by that edge's shift.", "With r²SCAN, VASP also relaxed the states that are stable or nearly so in a larger supercell, of 160 atoms whose images lie 12.0 Å apart, and corrected them likewise. That changed their energies by +0.03 eV at +2, 0.00 eV at 0 with the hole trapped and +0.01 eV at −1. The results include those changes, while the structures and the relaxation that follows a capture are the first cell's. Any other charge takes the change of the nearest one that was repeated without a trapped carrier. Counting from the valence-band top, the first cell alone gave (+2/0) unsettled at 0.72 eV; (0/−1) at 1.64 eV.", "The level (+1/0) isn't given: a further electron may well be held like the one before it, but this method can't show how deeply. At the level (0/−1) the hole is localised on a single O (one with 1 Al, 1 Be and 2 Y neighbours). Its energy is taken from the orbital that it empties, in the distorted cell with that orbital filled, since r²SCAN would spread it out, and moves with the valence-band top from r²SCAN to HSE06.", "At a charge of −1, it has 4 O at 1.71 Å, where Al had 4 O at 1.77 Å. At a charge of +2, with one unpaired electron and 79% of the atoms' spin on two O, it has 4 O at 1.51 to 1.96 Å, where Al had 4 O at 1.77 Å, and lies 0.6 Å off the site, and one O atom has moved 1.2 Å off its site, and two O have formed a bond of 1.37 Å. At a charge of 0 the defect has the localised hole. 70% of its orbital is on one O, with 7% on one Y nearby. The O's bond to Be, of 1.72 Å, lengthens by 0.03 Å, its bond to Al, of 1.91 Å, lengthens by 0.10 Å, and its 2 bonds to Y, of 2.25 to 2.41 Å, lengthen by between 0.21 and 0.25 Å. The O moves 0.18 Å relative to those neighbours.", "At a charge of 0 the defect can capture an electron from the conduction-band bottom, which frees 4.60 eV. The atoms then move, by 2.3 amu^½ Å in mass-weighted distance, and give 1.36 eV to phonons, so the emission peaks at 3.24 eV. Of that relaxation, 0.43 eV is the correction for the cell's size, mostly for the ions' polarisation beyond it. The motion and its forces are only those within the cell. By the forces that set off that motion, the phonons' mean energy is 67 meV, and so the Huang–Rhys factor is 20. That makes the band 0.71 eV wide at half its height in the cold, and 0.76 eV at 300 K. The two states' parabolas cross 1.9 eV up, which is the classical barrier to capture without light. Any error in HSE06's gap passes into these energies. Stiff modes rule the phonons' mean energy, so the Huang–Rhys factor is a lower bound. The electron is taken from its band's edge, though by this method it first traps itself in this crystal, by perhaps 0.25 eV, which would lower the zero-phonon line by as much. In our tests of an earlier version of this method in GaN, emission peaks were 0.15 to 0.9 eV too low, or 4 to 26% of its gap.", "These further numbers aren't settled. A state at a charge of +1 isn't counted, since this method can't put a further, loosely held hole on the same footing as the trapped first one. If it is counted, then by r²SCAN's own states, at +3, +2, +1, 0 and −1, without the trapped one, (+2/0) lies 0.94 eV above the valence-band top, and the metastable (+2/+1) lies 1.04 eV above the valence-band top.", "There is only a bound on the energy at a charge of +1, so the levels on either side aren't settled. By this method a hole also traps itself in the perfect crystal, by 0.66 eV, so no more than the rest of its depth binds it to the defect.", "These numbers aren't settled, and are only for information. The charges that came out stable are +2, 0 and −1. With the Fermi level at the valence-band top, the formation energy came out at 6.39 eV or less at a charge of +1. A bound isn't a run's energy, but that of the next charge with a weakly bound carrier added. Counted from the valence-band top, the runs put the level (+2/0) at 0.71 eV.", "O₂ is taken as no richer than at 1000 K and 1 bar, and all else is at 0 K. With the Fermi level less than 2.80 eV below the conduction-band bottom its energy is below zero, so it would form until it had pushed the Fermi level back.", "HSE06 often makes so wide a gap too narrow, by a few tenths of an eV or, in the widest, by over 2 eV, so levels may lie further from one edge or both than is given, and one just inside the true gap may be missed. The edges' error also passes into the formation energies of charged states, and of those with a shallow or localised carrier.", "At a charge of +2, some of the holes are in a bond between the host's own O atoms. In r²SCAN the lowest such bond that we found in the perfect crystal, calculated likewise, has its own level (+2/0) 0.23 eV above the valence-band top.", "The chemical potentials rest on energies at 0 K in r²SCAN, by our DFT code, of the elements, the host and any competing phases, each relaxed within its symmetry and searched for lower magnetic states in small cells. Those phases were picked from lists of known and predicted crystals by earlier calculations and learned potentials' estimates, so one may have been missed. Unmeasured cells that seem to be only the host with a little of the guest weren't counted.", "Between the charges +2 and −1 this Be's Bader charge changes by only 0.01 e, so the carriers that make that difference probably lie mostly on the host's atoms."], "on HSE06": ["Our DFT code then relaxed the perfect cell and nine of the defect's structures in HSE06, on the same lattice. The perfect cell's atoms moved by up to 0.01 Å, which gained 0.02 eV, and the defect's structures were given the same moves beforehand. The valence-band top and the gap of 6.28 eV are HSE06's by our DFT code for the crystal's own cell, whose atoms were relaxed likewise, but on a k-mesh and with its symmetry kept. That widened the gap by 0.03 eV.", "At each structure's end our DFT code searched for a lower electronic state, with the net spin free. The atoms were held in that search, so it can miss a state that is lower only once they have moved. For the states that count it found none more than 0.03 eV lower.", "At a charge of +2 the defect was also relaxed from the structure and spin that it has in DD-RSH-CAM, which gave no clearly lower state that it holds tightly. At a charge of 0 the defect was also relaxed from the structure and spin that it has in DD-RSH-CAM, which gave no clearly lower state that it holds tightly.", "With r²SCAN, VASP also relaxed the states that are stable or nearly so in a larger supercell, of 160 atoms whose images lie 12.0 Å apart, and corrected them likewise. That changed their energies by +0.03 eV at +2, 0.00 eV at 0 and +0.01 eV at −1. HSE06 wasn't run in that cell, and its energies at those charges are given the same changes. Any other charge takes the change of the nearest one that was repeated without a trapped carrier. Where its own hole is spread and not trapped, that state takes the change of the one without it.", "As the Fermi level rises through the gap, the defect's charge goes from +3 to +2, then −1. (+3/+2) lies 0.60 eV above the valence-band top and 5.68 eV below the conduction-band bottom. (+2/−1) lies 1.10 eV above the valence-band top and 5.18 eV below the conduction-band bottom. It takes more than one electron at once (negative U), and there the charge +1 lies 0.41 eV higher and 0 lies 0.01 eV higher.", "Counting from the valence-band top, the study from r²SCAN's energies, in HSE06's gap of 6.25 eV on r²SCAN's structure, has (+2/0) unsettled at 0.71 eV; (0/−1) at 1.65 eV. That study's energy at a charge of 0 isn't plain r²SCAN's, whose self-interaction tends to spread a carrier. The trapped hole's energy is taken from its orbital, as calculated in the same structure without that carrier.", "At a charge of −1, it has 4 O at 1.71 Å, where Al had 4 O at 1.77 Å. At a charge of +2, with one unpaired electron and 89% of the atoms' spin on two O, it has 3 O at 1.50 to 1.67 Å, where Al had 4 O at 1.77 Å (of which 1 O is now 2.02 Å away), and lies 0.6 Å off the site, and one O atom has moved 1.3 Å off its site, and two O have formed a bond of 1.30 Å. At a charge of +3, it has 3 O at 1.48 to 1.58 Å, where Al had 4 O at 1.77 Å (of which 2 O are now 2.34 to 2.62 Å away), and lies 1.5 Å off the site, and one O atom has moved 1.7 Å off its site, and two O have formed a bond of 1.40 Å.", "The defect's own relaxation in HSE06 gained 2.03 eV at +3, 0.13 eV at +2, 0.61 eV at +1, 0.01 eV at 0 and 0.01 eV at −1. With self-interaction taken out, the study in r²SCAN traps a hole 1.65 eV from the valence-band top, at a charge of 0. Methods can differ by half an eV or more on such a carrier, even on one structure.", "The following capture's numbers are only for information, and aren't settled, since one of its two states isn't counted as stable. At a charge of 0 the defect can capture an electron from the conduction-band bottom, which frees 5.19 eV. The atoms then move, by 2.6 amu^½ Å in mass-weighted distance, and give 1.60 eV to phonons, so the emission peaks at 3.59 eV. Of that relaxation, 0.44 eV is the correction for the cell's size, mostly for the ions' polarisation beyond it. The motion and its forces are only those within the cell. By the forces that set off that motion, the phonons' mean energy is 66 meV, and so the Huang–Rhys factor is 24. That makes the band 0.77 eV wide at half its height in the cold, and 0.83 eV at 300 K. The two states' parabolas cross 2.0 eV up, which is the classical barrier to capture without light. Any error in HSE06's gap passes into these energies. This capture is at the level (0/−1), 1.09 eV above the valence-band top and 5.19 eV below the conduction-band bottom. That isn't among the levels above, since the state at a charge of 0 misses being stable by 0.01 eV where it comes nearest. In that state, with one unpaired electron and 75% of the atoms' spin on one O, it has 4 O at 1.66 to 1.75 Å, where Al had 4 O at 1.77 Å.", "HSE06 often makes so wide a gap too narrow, by a few tenths of an eV or, in the widest, by over 2 eV, so levels may lie further from one edge or both than is given, and one just inside the true gap may be missed.", "The search can miss holes that are trapped on separate anions, and the hybrid was given a further start for them only where its notes say so, on one choice of atoms. So a state with several holes may lie lower than any here, by some tenths of an eV or more, which would move or add levels on the valence band's side.", "At a charge of +3 or +2, some of the holes are in a bond between the host's own O atoms. In HSE06 the lowest such bond that we found in the perfect crystal, calculated likewise, has its own level (+2/0) 0.34 eV above the valence-band top. To move two of the defect's holes into one far away would cost 1.37 eV at +3 (by that bond's energy in the first supercell) and 1.53 eV at +2. The perfect crystal wasn't tried with several such bonds, which may attract each other, so a level at which a second one forms may still be the host's.", "This Be has no valence electron left to give once the defect's charge is −1, so at +3 the further holes are on the host's atoms."], "on DD-RSH-CAM": ["Our DFT code then relaxed the perfect cell and nine of the defect's structures in DD-RSH-CAM, on the same lattice. The perfect cell's atoms moved by up to 0.02 Å, which gained 0.08 eV, and the defect's structures were given the same moves beforehand. The valence-band top and the gap of 8.08 eV are DD-RSH-CAM's by our DFT code for the crystal's own cell, whose atoms were relaxed likewise, but on a k-mesh and with its symmetry kept. That widened the gap by 0.01 eV. DD-RSH-CAM's share of exact exchange falls from 100% at short range to 29% at long range, which is the inverse of the crystal's electronic permittivity, and is half way between at 0.3 Å.", "At each structure's end our DFT code searched for a lower electronic state, with the net spin free. The atoms were held in that search, so it can miss a state that is lower only once they have moved. For the states that count it found none more than 0.03 eV lower.", "At a charge of +2 the defect was also relaxed from the structure and spin that it has in HSE06, which gave no clearly lower state that it holds tightly. At a charge of 0 the defect was also relaxed from the structure and spin that it has in HSE06, which gave no clearly lower state that it holds tightly.", "With r²SCAN, VASP also relaxed the states that are stable or nearly so in a larger supercell, of 160 atoms whose images lie 12.0 Å apart, and corrected them likewise. That changed their energies by +0.03 eV at +2, 0.00 eV at 0 and +0.01 eV at −1. DD-RSH-CAM wasn't run in that cell, and its energies at those charges are given the same changes. Any other charge takes the change of the nearest one that was repeated without a trapped carrier. Where its own hole is spread and not trapped, that state takes the change of the one without it.", "As the Fermi level rises through the gap, the defect's charge goes from +3 to +2, then 0, then −1. (+3/+2) lies 1.72 eV above the valence-band top and 6.36 eV below the conduction-band bottom. (+2/0) lies 2.33 eV above the valence-band top and 5.75 eV below the conduction-band bottom. It takes more than one electron at once (negative U), and there the charge +1 lies 0.21 eV higher. (0/−1) lies 2.57 eV above the valence-band top and 5.51 eV below the conduction-band bottom.", "Counting from the valence-band top, the study from r²SCAN's energies, in HSE06's gap of 6.3 eV, has (+2/0) unsettled at 0.71 eV; (0/−1) at 1.65 eV. That puts (0/−1) 4.60 eV below HSE06's conduction-band bottom. That study's energy at a charge of 0 isn't plain r²SCAN's, whose self-interaction tends to spread a carrier. The trapped hole's energy is taken from its orbital, as calculated in the same structure without that carrier.", "At a charge of −1, it has 4 O at 1.71 Å, where Al had 4 O at 1.76 Å. At a charge of 0, with one unpaired electron and 85% of the atoms' spin on one O, it has 4 O at 1.65 to 1.80 Å, where Al had 4 O at 1.76 Å. At a charge of +2, with one unpaired electron and 93% of the atoms' spin on two O, it has 3 O at 1.49 to 1.66 Å, where Al had 4 O at 1.76 Å (of which 1 O is now 2.24 Å away), and lies 0.7 Å off the site, and one O atom has moved 1.5 Å off its site, and two O have formed a bond of 1.28 Å. At a charge of +3, it has 3 O at 1.47 to 1.57 Å, where Al had 4 O at 1.76 Å (of which 2 O are now 2.35 to 2.61 Å away), and lies 1.5 Å off the site, and one O atom has moved 1.7 Å off its site, and two O have formed a bond of 1.38 Å.", "The defect's own relaxation in DD-RSH-CAM gained 3.40 eV at +3, 0.33 eV at +2, 0.98 eV at +1, 0.97 eV at 0 and 0.01 eV at −1. With self-interaction taken out, the study in r²SCAN traps a hole 1.65 eV from the valence-band top, at a charge of 0. Methods can differ by half an eV or more on such a carrier, even on one structure.", "At a charge of 0 the defect can capture an electron from the conduction-band bottom, which frees 5.51 eV. The atoms then move, by 3.3 amu^½ Å in mass-weighted distance, and give 1.90 eV to phonons, so the emission peaks at 3.61 eV. Of that relaxation, 0.45 eV is the correction for the cell's size, mostly for the ions' polarisation beyond it. The motion and its forces are only those within the cell. By the forces that set off that motion, the phonons' mean energy is 66 meV, and so the Huang–Rhys factor is 29. That makes the band 0.83 eV wide at half its height in the cold, and 0.90 eV at 300 K. The two states' parabolas cross 1.7 eV up, which is the classical barrier to capture without light. Any error in DD-RSH-CAM's gap passes into these energies. Stiff modes rule the phonons' mean energy, so the Huang–Rhys factor is a lower bound. This hybrid's light, as it's calculated here, wasn't checked against measurement.", "In the study in r²SCAN, the last hole at a charge of +2 is bound hardly more deeply, if at all, than one that traps itself in the perfect crystal, which gains 0.66 eV with its self-interaction avoided. So it may belong or pass to the host, and that charge may not be stable. In our tests on oxides of Zn, Cd or main-group metals, DD-RSH-CAM's gap was usually wider than the measured one, in nine of them by 0.7 eV on average. So this gap may be too wide, and levels may lie nearer one edge or both than is given.", "The search didn't go past a charge of +3, at which two O are bonded to each other. Such a state can often take a further hole, so a higher charge may be stable.", "The search can miss holes that are trapped on separate anions, and the hybrid was given a further start for them only where its notes say so, on one choice of atoms. So a state with several holes may lie lower than any here, by some tenths of an eV or more, which would move or add levels on the valence band's side.", "At a charge of +3 or +2, some of the holes are in a bond between the host's own O atoms. In DD-RSH-CAM the lowest such bond that we found in the perfect crystal, calculated likewise, has its own level (+2/0) 1.56 eV above the valence-band top. To move two of the defect's holes into one far away would cost 1.10 eV at +3 (by that bond's energy in the first supercell) and 1.54 eV at +2. The perfect crystal wasn't tried with several such bonds, which may attract each other, so a level at which a second one forms may still be the host's.", "This Be has no valence electron left to give once the defect's charge is −1, so at +3 the further holes are on the host's atoms."]}, "run_times": ["HSE06 single point, with a search for lower states, in our DFT code, 2 runs (80 atoms): 187 to 205 s each on 8 vCPUs (AMD EPYC, Intel Xeon).", "HSE06 relaxation, with a search for lower states, in our DFT code, 10 runs (80 atoms): 130 to 2,305 s each on 8 vCPUs (AMD EPYC, Intel Xeon).", "HSE06 band edges of the host in our DFT code (80 atoms): 66 s on 16 vCPUs (AMD EPYC).", "HSE06 relaxation of the host's own cell in our DFT code (80 atoms): 94 s on 8 vCPUs (AMD EPYC).", "HSE06 band edges of the host in our DFT code (80 atoms): 434 s on 8 vCPUs (Intel Xeon).", "DD-RSH-CAM single point, with a search for lower states, in our DFT code, 2 runs (80 atoms): 297 to 325 s each on 8 vCPUs (AMD EPYC, Intel Xeon).", "DD-RSH-CAM relaxation, with a search for lower states, in our DFT code, 10 runs (80 atoms): 237 to 6,063 s each on 8 vCPUs (AMD EPYC, Intel Xeon).", "DD-RSH-CAM band edges of the host in our DFT code (80 atoms): 80 s on 16 vCPUs (AMD EPYC).", "DD-RSH-CAM relaxation of the host's own cell in our DFT code (80 atoms): 570 s on 8 vCPUs (Intel Xeon).", "DD-RSH-CAM band edges of the host in our DFT code (80 atoms): 540 s on 8 vCPUs (Intel Xeon).", "HSE06 single point of a reference in our DFT code, 2 runs (1 to 2 atoms): 10 to 11 s each on 8 vCPUs (AMD EPYC).", "r²SCAN single point, with a search for lower states, in our DFT code, 4 runs (80 atoms): 51 to 175 s each on 8 vCPUs (Intel Xeon).", "r²SCAN single point of a reference in our DFT code, 2 runs (1 to 2 atoms): 3 s each on 8 vCPUs (AMD EPYC)."]}